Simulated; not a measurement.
{"formula": "LaRuZn4", "space_group": "Cmmm", "property": "plasma frequency and Fermi velocity", "method": {"name": "r²SCAN", "program": "The DFT code and BoltzTraP2 26.3.1", "known_error": "In our tests on 28 metals, its plasma frequencies missed the measured ones by 13% in the median and were mostly too high, most of all in the magnets Fe and FeSn, at 1.7 and 2.6 times the measured."}, "notes": ["BoltzTraP2 interpolated the bands from 728 irreducible k-points. The sums over the Fermi surface are at 300 K, without spin–orbit coupling. The plasma frequency is Drude's, unscreened. All electrons are taken to have one mean free path λ, which isn't calculated. Correlations that make electrons heavier are left out."], "values": {"plasma_frequency_eV": 3.71, "rms_fermi_velocity_1e5_m_per_s": 4.67, "resistivity_times_mean_free_path_1e-16_ohm_m2": 18.7, "lowest_plasma_frequency_eV": 2.59, "highest_plasma_frequency_eV": 4.9, "resistivity_times_mean_free_path_along_best_axis_1e-16_ohm_m2": 10.7, "resistivity_times_mean_free_path_along_worst_axis_1e-16_ohm_m2": 38.3}, "structure": {"cell": {"a": 5.397, "b": 8.508, "c": 5.253}, "sites": [["La", "2a", 0, 0, 0], ["Ru", "2d", 0, 0, 0.5], ["Zn", "4f", 0.25, 0.25, 0.5], ["Zn", "4l", 0, 0.5, 0.265]], "relaxed_in": "r²SCAN", "starting_structure": "a calculated one from the Alexandria database"}, "ground_state": {"method": "r²SCAN", "program": "dft", "energy_above_hull_meV_per_atom": 107, "magnetic_order": "none"}, "notes_on_the_results": {"notes": ["The plasma frequency is 4.90 eV along c, 3.24 along b and 2.59 along a, with a root mean square of 3.71. On their own k-mesh, these sums have 0.48 states per eV and atom at the Fermi level.", "The resistivity times λ is 10.7 × 10⁻¹⁶ Ω m² along c, 24.4 along b and 38.3 along a, with a harmonic mean of 18.7."]}, "run_times": {"this_property": ["r²SCAN single point with band energies (6 atoms, 384 k-points, bands at 108 k-points): 24 s on 4 vCPUs (Intel Xeon).", "r²SCAN single point with band energies, 4 runs (6 atoms, 384 k-points): from 10 s (bands at 280 k-points) to 22 s (bands at 320 k-points) on 16 vCPUs (Intel Xeon), summing to 52 s.", "BoltzTraP2, band interpolation and Boltzmann transport, 3 runs (6 atoms, 3 bands): from 4 s (108 irreducible k-points) to 6 s (728 irreducible k-points) on 4 vCPUs (Intel Xeon), summing to 15 s.", "Together these used 16 vCPU-minutes."]}}